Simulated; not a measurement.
{"formula": "SbTeI", "space_group": "C2/m", "property": "the band gap in the modified Becke–Johnson potential, a semilocal stand-in for a hybrid", "method": {"name": "the mBJ potential, starting from the crystal as relaxed in r²SCAN+rVV10", "program": "VASP 6.6.1", "run_in": "mBJ", "in_general": "Tran and Blaha's potential (2009) is made for gaps. It is self-consistent on the ground state's structure and magnetic order, without spin–orbit coupling. In our tests against measured gaps, it erred by 0.2 eV without bias for 29 common s–p semiconductors, where r²SCAN was 0.55 too low. mBJ averaged 0.7 too low for wide-gap insulators, 0.4 for empty d shells and 1.3 for copper(I). Open d shells can be far off. VASP gives the potential and its levels, and our own scripts find the band edges.", "caveats": ["The authors of mBJ fitted its two parameters to the measured band gaps of 23 solids, and this crystal may have been among them.", "It is sometimes given in P-1, a subgroup of this structure's C2/m."]}, "structure": {"cell": {"a": 13.865, "b": 4.25, "c": 9.355, "beta": 129.02}, "sites": [["Sb", "4i", 0.1322, 0, 0.2553], ["Te", "4i", 0.1761, 0, 0.5955], ["I", "4i", 0.4193, 0, 0.1359]], "relaxed_in": "r²SCAN+rVV10", "starting_structure": "a measured one from the Crystallography Open Database"}, "values": {"band_gap_in_mBJ_in_eV": 1.01, "excess_of_the_least_direct_gap_over_the_band_gap_in_mBJ_in_eV": 0.41}, "notes_on_the_results": {"notes": ["Band gap in mBJ, by VASP, on the structure that r²SCAN+rVV10 gave: 1.01 eV, indirect, from a point near k = (0, 0.15, 0) to a point near k = (0.16, 0, 0.43). The least direct gap is 1.42 eV, at the zone-boundary point k = (0, 0, 0.5). Here k is in the reciprocal axes of the conventional cell.", "The potential's strength c, which follows from the cell's mean of |∇ρ|/ρ, is 1.21. Becke and Johnson's own potential has c = 1.", "Band gap in r²SCAN+rVV10 itself, by our DFT code in the ground state: 0.92 eV, indirect, from a point near k = (0, 0.15, 0) to a point near k = (0.27, 0, 0.38)."]}, "run_times": {"this_calculation": ["VASP, mBJ ground state and band-edge search (6 atoms, 81 k-points): 1.9 min on 16 vCPUs (AMD EPYC)."]}}